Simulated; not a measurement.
{"formula": "Sr10Cu5W2Mo3O30", "space_group": "P-1", "property": "effective masses", "method": {"name": "r²SCAN without spin–orbit coupling or phonons, as the bare bands' conductivity masses, averaged over each edge's carriers at 300 K", "program": "The DFT code and BoltzTraP2 26.3.1", "known_error": "Our tests don't cover masses that fail their checks, or that are from a gap under 0.1 eV."}, "notes": ["Carrier masses, by BoltzTraP2 on the DFT code's bands in r²SCAN without spin–orbit coupling, whose gap is 1.05 eV. They are averaged over the carriers in all of a band edge's valleys at 300 K, with one relaxation time. The figures in these notes are only a guide, and aren't given as values.", "Values are capped at 50 mₑ. A heavier mass is only rough, and the interpolation's noise can make it far too light.", "The calculated cell is nearly 10 copies of a smaller one. That folds the bands, so the next band can be the same one, brought from another wavevector.", "The remaining notes are on the crystal's structure and ground state.", "r²SCAN can choose the wrong magnetic order, or give one to a crystal that really has none."], "caution": "Some of these results are doubtful; see the notes after them.", "structure": {"cell": {"a": 5.383, "b": 5.716, "c": 22.931, "alpha": 88.52, "beta": 83.25, "gamma": 61.91}, "sites": [["Sr", "2i", 0.05, 0.0512, 0.8493], ["Sr", "2i", 0.1501, 0.1502, 0.5499], ["Sr", "2i", 0.2502, 0.2486, 0.2508], ["Sr", "2i", 0.3496, 0.3504, 0.9499], ["Sr", "2i", 0.4496, 0.4507, 0.6498], ["Cu", "1a", 0, 0, 0], ["Cu", "2i", 0.2002, 0.1995, 0.4002], ["Cu", "2i", 0.3998, 0.4011, 0.7995], ["W", "2i", 0.3003, 0.2992, 0.1002], ["Mo", "1h", 0.5, 0.5, 0.5], ["Mo", "2i", 0.0996, 0.101, 0.6997], ["O", "2i", 0.0164, 0.9239, 0.6411], ["O", "2i", 0.0359, 0.5847, 0.3453], ["O", "2i", 0.0743, 0.5798, 0.8597], ["O", "2i", 0.1263, 0.6202, 0.5402], ["O", "2i", 0.1667, 0.6144, 0.0553], ["O", "2i", 0.1837, 0.2775, 0.7581], ["O", "2i", 0.2168, 0.1244, 0.0412], ["O", "2i", 0.235, 0.7866, 0.7447], ["O", "2i", 0.2739, 0.7787, 0.2601], ["O", "2i", 0.3252, 0.8218, 0.9397], ["O", "2i", 0.3644, 0.8143, 0.455], ["O", "2i", 0.383, 0.4746, 0.1593], ["O", "2i", 0.4167, 0.3229, 0.4415], ["O", "2i", 0.4341, 0.984, 0.1452], ["O", "2i", 0.4734, 0.9807, 0.6594]], "relaxed_in": "r²SCAN", "starting_structure": "a calculated one from the Alexandria database"}, "values": {"electron_mass_mₑ": null, "hole_mass_mₑ": null}, "ground_state": {"method": "r²SCAN", "program": "dft", "energy_above_hull_meV_per_atom": 36, "magnetic_order": "antiferromagnetic"}, "notes_on_the_results": {"notes": ["Electrons: 0.80 mₑ along a, 77 at 29° from [1−1−1] and 380 at 36° from [01−1], with a harmonic mean of 2.38. Their density-of-states mass, with all bands and valleys, is 4.78 mₑ. At the edge's own wavevector, the next band of its spin lies 0.09 eV higher. Among the states within 0.1 eV of the edge, that vertical distance falls to about 0.05 eV.", "Holes: 1.44 mₑ at 30° from the normal to the ac plane, 5.91 at 22° from a and 6.91 at 27° from [1−1−1], with a harmonic mean of 2.97. Their density-of-states mass, with all bands and valleys, is 5.83 mₑ. At the edge's own wavevector, the next band of its spin lies 0.07 eV lower. Among the states within 0.1 eV of the edge, that vertical distance falls to zero.", "These masses aren't settled, since they fail our usual checks: the holes' interpolated slopes are too far from the calculated ones.", "The remaining notes are on the crystal's structure and ground state.", "Without a U, the gap in r²SCAN of a compound with moments on an open d shell can be several times too narrow."]}, "run_times": {"this_property": ["r²SCAN single point with band energies, 16 runs (100 atoms, 48 k-points, spin-polarised): from 2.7 min (bands at 26 k-points) to 18 min (bands at 104 k-points) on 16 vCPUs, summing to 3.1 h.", "BoltzTraP2, band interpolation and Boltzmann transport (100 atoms, 26 bands, 728 irreducible k-points): 20 s on 4 vCPUs (AMD EPYC).", "Together these used 50 vCPU-hours."]}}